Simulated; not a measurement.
{"formula": "SrZrTeO6", "space_group": "P-31c", "property": "effective masses", "method": {"name": "r²SCAN without spin–orbit coupling or phonons, as the bare bands' conductivity masses, averaged over each edge's carriers at 300 K", "program": "The DFT code and BoltzTraP2 26.3.1", "known_error": "We have no test on bands as narrow as its holes', whose masses depend strongly on the functional, and whose real carriers often hop as small polarons, while in our tests the electrons' masses of 12 semiconductors were 8% off HSE06's."}, "notes": ["A carrier's mass is the harmonic mean over directions.", "The distance to the next band is the least at one k-point, among the states within 0.1 eV of the edge.", "The remaining notes are on the crystal's structure and ground state.", "The gap in r²SCAN is typically 20 to 30% too narrow, by our tests."], "values": {"electron_mass_mₑ": 0.84, "electron_masses_by_direction_mₑ": {"in the ab plane": 0.61, "along c": 3.8}, "electron_density_of_states_mass_mₑ": 0.99, "effective_density_of_conduction_states_at_300_K_per_cm3": 2.5e+19, "conduction_bottom_at": "Γ", "distance_to_the_next_conduction_band_eV": 0.0, "hole_mass_mₑ": 4.6, "hole_masses_by_direction_mₑ": {"in the ab plane": 4.0, "along c": 6.6}, "hole_density_of_states_mass_mₑ": 7.3, "effective_density_of_valence_states_at_300_K_per_cm3": 4.9e+20, "valence_top_at": "M", "distance_to_the_next_valence_band_eV": 0.0}, "structure": {"cell": {"a": 5.418, "c": 10.512}, "sites": [["Sr", "2b", 0, 0, 0], ["Zr", "2c", "1/3", "2/3", 0.25], ["Te", "2d", "2/3", "1/3", 0.25], ["O", "12i", 0.0242, 0.3891, 0.6465]], "relaxed_in": "r²SCAN", "starting_structure": "a calculated one from the Alexandria database"}, "ground_state": {"method": "r²SCAN", "program": "dft", "energy_above_hull_meV_per_atom": 21, "magnetic_order": "none"}, "run_times": {"this_property": ["r²SCAN single point with band energies (18 atoms, 48 k-points, bands at 35 k-points): 18 s on 4 vCPUs (AMD EPYC).", "r²SCAN single point with band energies, 4 runs (18 atoms, 48 k-points): from 10 s (bands at 112 k-points) to 31 s (bands at 320 k-points) on 16 vCPUs (AMD EPYC), summing to 75 s.", "BoltzTraP2, band interpolation and Boltzmann transport (18 atoms, 8 bands, 286 irreducible k-points): 5 s on 4 vCPUs (Intel Xeon).", "Together these used 22 vCPU-minutes."]}}